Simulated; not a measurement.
{"formula": "Mn2Au3", "space_group": "I4/mmm", "property": "magnetic ground state among collinear orders", "method": {"name": "r²SCAN", "program": "dft", "known_error": "On metals of V to Ni other than oxides and halides in our tests, it told rightly whether a magnet has a net moment or is an antiferromagnet in 82 of 96, made strong magnets' net moments 14% too large on average, and gave moments to 13 of 22 that have no magnetic order. Its competing phases and elements may have used any of our builds. Put on one zero, their energies agreed within 0.13 meV per atom in nine of ten, but about one magnetic run in fifty ended in another state."}, "notes": ["The moments are spins alone, and a site's is that within a sphere whose radius is about 0.4 of its atom's shortest bond.", "A label such as Au2 counts that element's sites, in the structure's order.", "The values with spin–orbit coupling rest on a further run, with no atom moved and the spins started along c. All the others leave it out.", "Plain r²SCAN's moments in the antiferromagnetic metals that we tested were about right where the measured ones are large, but 1 to 2 μB too high where those are about 2 μB or less. Plain r²SCAN also gives moments, small or large, to many metals that have no magnetic order.", "r²SCAN's large moments on Mn made several metals' volumes over 5% too large in our tests."], "caution": "Some of these results are doubtful; see the notes after them.", "structure": {"cell": {"a": 3.389, "c": 14.509}, "sites": [["Mn", "4e", 0, 0, 0.3982], ["Au", "2a", 0, 0, 0], ["Au", "4e", 0, 0, 0.1956]], "relaxed_in": "r²SCAN", "starting_structure": "a calculated one from the Alexandria database"}, "values": {"magnetic_order": "antiferromagnetic", "kind_of_order_is_decided_in_this_method": true, "net_moment_μB_per_formula_unit": 0.0, "site_moments_μB": {"Mn": [4.2, -4.2], "Au2": [0.05, -0.05]}, "with_spin_orbit": {"sizes_of_spin_moments_μB": {"Mn": 4.19}}, "without_it_on_the_same_k_points": {"sizes_of_spin_moments_μB": {"Mn": 4.2}}, "list_of_orders": [{"order": "the ground state's order (spins opposed in all of the Mn–Mn pairs at 3.06 Å, none at 3.36 Å and all at 4.95 Å)", "energy_meV_per_magnetic_atom": -84}, {"order": "spins opposed in all of the Mn–Mn pairs at 3.06 Å, none at 3.36 Å and none at 4.95 Å", "energy_meV_per_magnetic_atom": -82}, {"order": "parallel spins", "energy_meV_per_magnetic_atom": 0}, {"order": "spins opposed in all of the Mn–Mn pairs at 3.06 Å, all at 3.36 Å and half at 4.95 Å", "energy_meV_per_magnetic_atom": 6.7}]}, "ground_state": {"method": "r²SCAN", "program": "dft", "energy_above_hull_meV_per_atom": 0}, "notes_on_the_results": {"notes": ["By their coarse meshes of k-points, the list's energies can be several meV off.", "Spins are opposed in all of the Mn–Mn pairs at 2.96 Å and in none at 3.39 Å. The spins form alternating (001) layers, 3.0 to 4.3 Å apart.", "This is the lowest state found from eight collinear starts. The list's distances and energies, per Mn, are from rougher runs with fewer k-points, on the structure relaxed from parallel spins. With the two compared states relaxed and with the full k-points, this state lies 90 meV per Mn below parallel spins. The list leaves out further states, from +10.5 up."]}}